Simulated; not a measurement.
{"material": "amorphous Zn₅₃In₃₄Al₁₃ oxide", "nominal_atomic_percent": {"Al": 5.82, "In": 15.21, "O": 55.26, "Zn": 23.71}, "how_its_cells_were_made": "The learned potential PET-MAD-S 1.6 cooled 6 melts of about 100 atoms (starting temperature 2700 to 3200 K) at 60 to 69 K/ps, with its pressure corrected to DFT's, to 45% of their starting temperature, and then to 300 K in a few ps. VASP, in r²SCAN+rVV10 without spin, then relaxed each glass's atoms and volume at 0 K. Springs kept the hot anions from pairing. So fast a quench leaves more disorder than a real glass has, and the composition may really crystallise or unmix.", "cell": "Number 2 of 6. One cell's values scatter about the glass's.", "atoms_in_the_cell": {"Al": 6, "In": 14, "O": 53, "Zn": 23}, "structure": {"method": "A learned potential's quench, last relaxed in r²SCAN+rVV10 by our DFT code.", "cubic_cell_side_angstrom": 10.676, "positions_angstrom": {"Al": [[7.68, 2.91, 6.27], [3.01, 10.64, 0.73], [4.88, 2.31, 0.79], [9.41, 0.84, 1.17], [8.07, 7.33, 1.59], [1.52, 3.76, 7.88]], "In": [[0.57, 6.16, 0.29], [5.3, 7.55, 5.24], [10.52, 9.16, 6.53], [5.47, 2.42, 3.9], [6.75, 5.06, 10.12], [9.49, 0.78, 4.14], [8.58, 3.88, 1.82], [6.49, 10.18, 1.68], [0.32, 3.55, 4.55], [0.42, 8.84, 2.22], [2.62, 4.96, 2.57], [7.18, 1.35, 9.43], [7.73, 5.48, 4.38], [2.24, 1.46, 3.01]], "O": [[3.78, 1.13, 4.35], [7.93, 0.36, 0.37], [10.18, 4.39, 0.45], [4.47, 9.62, 0.88], [0.54, 0.49, 7.29], [2.12, 4.73, 0.49], [2.36, 10.37, 9.81], [6.07, 6.46, 3.75], [4.06, 6.22, 1.68], [7.26, 7.66, 6.16], [8.42, 5.99, 9.07], [6.32, 10.24, 8.47], [3.21, 1.72, 1.03], [2.2, 5.33, 8.1], [1.31, 3.28, 2.65], [8.89, 10.04, 5.51], [3.83, 6.37, 6.08], [1.89, 3.33, 6.15], [4.94, 9.4, 6.13], [9.65, 4.9, 3.67], [4.06, 4.0, 3.81], [1.82, 7.76, 1.07], [1.8, 8.4, 6.76], [5.19, 4.01, 0.83], [5.76, 1.47, 2.05], [9.22, 2.04, 2.45], [3.56, 0.68, 7.24], [7.83, 3.27, 10.37], [9.67, 7.6, 0.83], [6.42, 9.79, 3.68], [3.71, 8.35, 3.86], [1.96, 2.56, 9.09], [10.08, 6.85, 6.32], [1.64, 5.66, 4.32], [6.97, 3.81, 3.3], [9.58, 10.21, 2.38], [8.1, 2.11, 7.79], [7.57, 4.65, 6.28], [6.27, 1.97, 5.77], [9.2, 9.11, 8.2], [10.44, 3.71, 7.88], [8.59, 7.39, 3.31], [7.51, 5.68, 1.31], [5.18, 1.73, 9.85], [6.89, 8.34, 0.67], [0.83, 1.31, 4.57], [5.06, 5.54, 9.17], [0.56, 8.39, 4.23], [3.92, 8.18, 8.9], [0.62, 7.35, 9.26], [1.94, 10.31, 2.07], [0.01, 1.37, 0.11], [9.22, 2.51, 5.41]], "Zn": [[9.95, 1.89, 7.22], [3.53, 1.5, 8.95], [9.32, 7.82, 9.55], [2.13, 1.26, 6.08], [3.86, 5.24, 10.59], [5.58, 5.15, 2.43], [3.88, 6.41, 7.98], [0.94, 6.62, 7.46], [3.17, 4.7, 5.43], [7.49, 9.19, 7.35], [7.87, 8.75, 4.46], [8.38, 6.25, 7.15], [4.54, 10.07, 4.26], [1.07, 3.03, 0.43], [5.49, 8.89, 9.87], [3.69, 8.05, 1.95], [3.4, 9.37, 7.38], [0.83, 0.76, 9.18], [5.49, 0.5, 6.79], [10.4, 6.64, 4.33], [2.27, 7.63, 4.95], [9.33, 4.09, 9.34], [2.16, 8.4, 9.79]]}}, "density": {"method": "The volume that VASP's r²SCAN+rVV10 gave after the learned potential's quench.", "known_error": "It was 4% from the measured density (root mean square) in 45 oxide glasses and dense films.", "g_per_cm3": 5.62}, "thermal_conductivity": {"method": "Calculated by the harmonic theory of Allen and Feldman, in r²SCAN+rVV10 without spin, by our plane-wave PAW DFT code. That relaxed the cell's atoms again at its volume, to 0.003 eV/Å, and found its force constants by perturbation theory, at 500 eV and Γ. They were interpolated to 4×4×4 wavevectors, with the long-ranged forces of the Born charges. A mode's diffusivity sums its couplings to the others by the heat flux, and we gave that sum's delta function a Gaussian's standard deviation of 1.1 meV, which is four spacings of the lower half of the modes. The modes have Bose–Einstein statistics, and the structure is frozen at every temperature. Anharmonicity, the long free paths of sound waves, any electrons' heat and a film's interfaces are left out.", "known_error": "It usually reads low, and it failed its check on films. For about 55 bulk oxide glasses at room temperature, it gave a median 0.8 of the measured value, and 0.65 to 1.1 for eight in ten. About a quarter of those were measured as diffusivities, which we multiplied by our own heat capacities. For 19 oxide and nitride films the median was 0.8 too, but that range was 0.5 to 1.6, and it predicted the changes between one laboratory's films no better than assuming none. In–Zn and In–Ga–Zn oxides read 0.45 to 0.75, and no oxide of Hf or Zr could be checked. Other temperatures are nearly unchecked, and the cold values can be much lower still, as Si₃N₄'s was at 100 K.", "at_300_k_w_per_m_k": 0.712, "along_x_y_and_z_at_300_k_w_per_m_k": [0.735, 0.704, 0.698], "by_temperature_w_per_m_k": {"100 K": 0.422, "150 K": 0.542, "200 K": 0.622, "250 K": 0.675, "300 K": 0.712, "400 K": 0.757, "500 K": 0.781, "600 K": 0.795}}, "dielectric_response": {"method": "Perturbation theory in r²SCAN+rVV10 by our DFT code, on a shifted 2×2×2 mesh, with the ions' part from the harmonic modes at Γ. One soft mode can dominate that part in a cell.", "known_error": "These weren't themselves checked against measurements. In 356 oxide cells both constants were a median 2% above those of a method in VASP, whose static constant erred by about 25% against measured oxides. That one was 1.6 to 1.8 times too high for five of nine films with much La or Zr, and only 0.4 to 0.6 of the four highest measured constants, those of Nb₂O₅, SrTa₂O₆, LaLuO₃ and a bismuth borate.", "electronic_dielectric_constant": 4.03, "static_dielectric_constant": 12.9, "mean_born_charges_e": {"Al": 2.66, "In": 3.14, "O": -2.04, "Zn": 2.09}}, "run_times": ["r²SCAN+rVV10 relaxation, perturbation theory with a field and Allen–Feldman sums in our DFT code (96 atoms): 490 s on 16 vCPUs (AMD EPYC)."]}